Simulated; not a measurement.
{"formula": "Sr2TiNbO6", "space_group": "C2/m", "property": "magnetic moments under pressure", "method": {"name": "r²SCAN+U (U = 1.4 eV on Ti), from cells of slightly less and more volume with the shape and atoms relaxed, at 0 K", "program": "dft", "known_error": "In our tests of r²SCAN on three strongly magnetic metals, the net moment's fall with pressure was within 12% of the measured one in two of them, but three times too small in YFe₂, and in 29 crystals whose d ln m/d ln V was 1 or more, another meta-GGA found no magnetic order in half, and typically differed by a factor of two in the rest."}, "notes": ["The remaining notes are on the crystal's structure and ground state.", "r²SCAN+U can choose the wrong magnetic order, or give one to a crystal that really has none."], "caution": "Some of these results are doubtful; see the notes after them.", "values": {"log_moment_slope_with_log_volume": 8.2, "hydrostatic_bulk_modulus_GPa": 179}, "structure": {"cell": {"a": 9.722, "b": 5.615, "c": 5.631, "beta": 125.38}, "sites": [["Sr", "4i", 0.2501, 0, 0.7513], ["Ti", "2a", 0, 0, 0], ["Nb", "2d", 0, 0.5, 0.5], ["O", "4i", 0.2485, 0, 0.2842], ["O", "8j", 0.0182, 0.2485, 0.7698]], "relaxed_in": "r²SCAN+U (U = 1.4 eV on Ti)", "starting_structure": "a calculated one from the Alexandria database"}, "ground_state": {"method": "r²SCAN+U", "program": "dft", "energy_above_hull_meV_per_atom": 0, "magnetic_order": "ferromagnetic", "kind_of_order_is_decided_in_this_method": false}, "notes_on_the_results": {"notes": ["With 2% less and more volume (steps of 0.02 in ln V), and the shape and atoms relaxed, in the same magnetic order, the pressure changes by +3.73 and −3.44 GPa, which is a bulk modulus of 179 GPa. Each 1% of volume changes a by 0.34%, b by 0.35% and c by 0.30%, and the angles too.", "The integral of the spin density's size, which is 0.06 μB per atom, changes by −20.18% when squeezed and by +12.64% when stretched, so d ln m/d ln V is 8.20. The net moment changes by −0.093 and +0.055 μB per formula unit.", "Its elastic constants didn't settle whether the structure is mechanically stable, and these results are for it with its symmetry kept.", "The remaining notes are on the crystal's structure and ground state.", "The magnetic order is undecided, since the lowest states are too close to rank with confidence.", "The crystal comes out as a metal with its U, which suits insulators: a U favours moments, and an order of charges or orbitals that would open a gap can be missed."]}, "run_times": {"this_property": ["r²SCAN+U relaxation in a fixed cell, 7 runs (10 atoms, 9×9×9 k-mesh, spin-polarised): from 28 s (2 steps) to 46 s (4 steps) on 16 vCPUs (AMD EPYC), summing to 4.3 min."]}}